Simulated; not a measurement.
{"formula": "Hf4Ni3Al16", "space_group": "P4/mmm", "property": "relaxed structure and formation energy", "method": {"name": "r²SCAN", "program": "dft", "known_error": "On alloys and other crystals with few anions or none in our tests, it missed measured formation enthalpies by 0.05 eV per atom and volumes by 1.5% on average. Its competing phases and elements may have used any of our builds. Put on one zero, their energies agreed within 0.13 meV per atom in nine of ten, but about one magnetic run in fifty ended in another state."}, "notes": ["A learned potential took the relaxation's first steps, and DFT finished it. No distortion of lower symmetry was looked for, except any that an order of spins or orbitals brings, so the crystal may be unstable against one.", "The values with spin–orbit coupling rest on a further run, with no atom moved. All the others leave it out.", "The hull is built from a list of measured and predicted phases of these elements, in the same method. Most of those were relaxed by a learned potential and then loosely by DFT, which in a few left the potential's cell as it was.", "In our tests the cohesive energies of 22 transition metals missed by 0.4 eV per atom on average, and a compound carries its elements' errors in proportion.", "The states at the Fermi level are averaged over about 0.1 eV.", "A label such as Ni1 counts that element's sites, in the structure's order.", "The formation energy is relative to hcp Hf, ferromagnetic fcc Ni and fcc Al.", "Our list of phases has no other structure of this formula, so none was compared."], "values": {"formation_energy_eV_per_atom": -0.408, "energy_above_hull_meV_per_atom": 101, "cohesive_energy_eV_per_atom": 4.62, "band_gap_eV": 0.0, "states_at_fermi_level_per_eV_per_atom": 0.39, "unenhanced_sommerfeld_coefficient_mJ_per_K2_per_mol_of_atoms": 0.91, "density_g_per_cm3": 5.96, "volume_Å3_per_atom": 16.0, "magnetic_order": "none", "formation_energy_with_spin_orbit_eV_per_atom": -0.407, "band_gap_with_spin_orbit_eV": 0.0, "states_at_fermi_level_with_spin_orbit_per_eV_per_atom": 0.38, "dimensions_of_bonding": 3, "is_polar": false, "nearest_neighbours_Å": {"Ni–Al": 2.29, "Al–Al": 2.6, "Hf–Al": 2.9}, "neighbours": {"Hf": "12 Al at 2.90 to 2.94 Å", "Ni1": "6 Al (4 at 2.29 and 2 at 2.32 Å) [octahedron]", "Ni2": "8 Al at 2.45 Å [cube]", "Al1 and Al3": "1 Ni at 2.29 to 2.32 Å, 4 Al at 2.60 to 2.80 Å and 4 Hf at 2.90 to 2.94 Å", "Al2": "8 Al (4 at 2.80 and 4 at 2.82 Å) and 4 Hf at 2.92 Å [cuboctahedron]", "Al4": "2 Ni at 2.45 Å, 7 Al at 2.63 to 2.99 Å and 2 Hf at 2.91 Å"}, "shortest_distances_of_other_pairs_Å": {"Hf–Ni": 3.35}, "lowest_mixture_of_other_formulas": [{"formula": "HfAl3", "space_group": "I4/mmm", "share_of_atoms": 0.609, "formation_energy_eV_per_atom": -0.439, "structure_is_from": "the Materials Project"}, {"formula": "Ni2Al3", "space_group": "P-3m1", "share_of_atoms": 0.326, "formation_energy_eV_per_atom": -0.64, "structure_is_from": "the Materials Project"}, {"formula": "HfAl2", "space_group": "P6_3/mmc", "share_of_atoms": 0.065, "formation_energy_eV_per_atom": -0.512, "structure_is_from": "the Materials Project"}], "energy_above_that_mixture_meV_per_atom": 101}, "structure": {"cell": {"a": 5.848, "c": 10.763}, "sites": [["Hf", "4i", 0, 0.5, 0.1884], ["Ni", "1a", 0, 0, 0], ["Ni", "2e", 0, 0.5, 0.5], ["Al", "2g", 0, 0, 0.2158], ["Al", "2h", 0.5, 0.5, 0.1957], ["Al", "4j", 0.2775, 0.2775, 0], ["Al", "8r", 0.2555, 0.2555, 0.378]], "relaxed_in": "r²SCAN", "before_relaxation": {"source": "a calculated one from the Alexandria database", "space_group": "P4/mmm", "cell": {"a": 5.891, "c": 10.839}, "sites": [["Hf", "4i", 0, 0.5, 0.1886], ["Ni", "1a", 0, 0, 0], ["Ni", "2e", 0, 0.5, 0.5], ["Al", "2g", 0, 0, 0.2159], ["Al", "2h", 0.5, 0.5, 0.1959], ["Al", "4j", 0.2778, 0.2778, 0], ["Al", "8r", 0.2548, 0.2548, 0.3775]]}}, "notes_on_the_results": {"notes": ["No lower state came from starting with parallel or opposed spins."]}, "run_times": {"relaxation_and_ground_state": ["The learned potential PET-OMat, first guess at the structure, which DFT may not use (23 atoms): 8 s on 4 vCPUs (AMD EPYC).", "r²SCAN single point, 3 runs (23 atoms): from 22 s (100 k-points, light settings) to 27 s (108 k-points, light settings) on 4 vCPUs (Intel Xeon), summing to 75 s.", "r²SCAN single point, 9 runs: from 13 s (23 atoms, 100 k-points, spin-polarised, light settings) to 43 s (46 atoms, 54 k-points, spin-polarised, light settings) on 16 vCPUs (Intel Xeon), summing to 3.9 min.", "r²SCAN relaxation (23 atoms, 100 k-points, 6 steps): 23 s on 16 vCPUs (Intel Xeon).", "r²SCAN single point with band energies (23 atoms, 128 k-points, bands at 72 k-points): 32 s on 16 vCPUs (Intel Xeon).", "r²SCAN single point with density of states (23 atoms, 75 k-points, 600-point k-mesh for the density of states): 31 s on 16 vCPUs (Intel Xeon).", "r²SCAN+SOC single point with density of states (23 atoms, 75 k-points, 600-point k-mesh for the density of states): 84 s on 16 vCPUs (Intel Xeon).", "Together these used 1.9 vCPU-hours."]}}